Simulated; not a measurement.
{"formula": "SnNb2O6", "space_group": "C2/c", "property": "band gap", "method": {"name": "HSE06, without phonons or spin–orbit coupling, but for the values that name the coupling", "program": "dft", "known_error": "In our tests on 25 oxides of early transition metals to which it gave 2 to 4 eV, HSE06 missed the measured gap, mostly an edge of absorption, by 0.4 eV on average, and was usually too wide."}, "notes": ["HSE06's band edges were sought on its k-mesh, at points where the ground state's bands lie at or near their edges, and where its own levels pointed to a narrower gap. So a place that symmetry doesn't fix is usually taken from those bands, and is only rough.", "The change that spin–orbit coupling makes to the gap is from HSE06 made self-consistent with it.", "Coordinates of k are in the reciprocal axes of the conventional cell."], "structure": {"cell": {"a": 17.168, "b": 4.892, "c": 5.586, "beta": 91.39}, "sites": [["Sn", "4e", 0, 0.2273, 0.25], ["Nb", "8f", 0.1699, 0.2407, 0.6749], ["O", "8f", 0.0729, 0.0804, 0.5929], ["O", "8f", 0.1435, 0.4602, 0.9269], ["O", "8f", 0.2191, 0.0609, 0.3508]], "relaxed_in": "r²SCAN", "starting_structure": "a measured one from the Crystallography Open Database"}, "values": {"band_gap_eV": 2.5, "gap_type": "indirect", "valence_top_at": "zone-boundary point k = (1, 0, 0)", "conduction_bottom_at": "near k = (0.98, 0.27, −0.14)", "least_direct_gap_eV": 2.63, "least_direct_gap_at": "near k = (0.99, 0.21, 0.05)", "band_gap_with_spin_orbit_eV": 2.5, "least_direct_gap_with_spin_orbit_eV": 2.63}, "measured": ["The measured optical gap is about 2.33 eV, with about 2.45 eV in most powders from a flux, at an unstated temperature, by diffuse reflectance, taken here to be of the form with space group C2/c (Noureldine et al., Physical Chemistry Chemical Physics, 2014).", "A measured optical gap includes the effect of vibrations, which usually narrow it, by as much as 1 eV in the widest gaps. The exciton's binding lowers it too, and only some calculations include that. It can lie above a calculated one where the gap is indirect or forbidden, or where it is read from a Tauc plot, which depends on the kind of transition that is assumed.", "Measured: optical gap 2.3 eV (powder, diffuse reflectance)."], "ground_state": {"method": "r²SCAN", "program": "dft", "energy_above_hull_meV_per_atom": 0, "band_gap_eV": 1.93, "band_gap_with_spin_orbit_eV": 1.92, "magnetic_order": "none"}, "run_times": {"this_property": ["HSE06 single point with band energies, 2 runs (18 atoms, bands at 3 k-points): 49 s (15 k-points) and 85 s (36 k-points) on 16 vCPUs (AMD EPYC).", "HSE06+SOC single point with band energies (18 atoms, 15 k-points, bands at 3 k-points): 5.2 min on 16 vCPUs (AMD EPYC).", "Together these used 2.0 vCPU-hours."]}}